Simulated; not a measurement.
{"formula": "Nd3Si2O8Cl", "space_group": "Pnma", "property": "elastic stiffness", "method": {"name": "r²SCAN, from the stresses under strains of about 1% with the atoms relaxed, at 0 K", "program": "our DFT code", "known_error": "In our tests of r²SCAN on semiconductors and insulators without moments, the bulk modulus was typically 6% from the measured one (167 crystals), and the shear modulus 4%, mostly too high (57)."}, "notes": ["The constants are the independent ones, in Voigt's notation, with x along a and y in the plane of a and b.", "The first three moduli are a polycrystal's, as Hill's means of Reuss's and Voigt's bounds, and they give the sound speeds and the Debye temperature. The hydrostatic bulk modulus is a single crystal's, in the limit of zero pressure. The minimum conductivity is Cahill's estimate of what vibrations alone would carry in the same solid fully disordered, at high temperature, and isn't the crystal's.", "An elastically stable crystal can still have unstable vibrations.", "With 4f held in the core, any softening from those electrons' order or their response to a strain is left out. In our tests on 19 such crystals of trivalent lanthanides, eight of them elements, the bulk modulus was typically 4% from the measured one.", "The remaining notes are on the crystal's structure and ground state.", "Nd is calculated as trivalent, with its 4f electrons held in the core, so their moment and levels are left out. Its PAW file is pslibrary's, regenerated with an added f projector that was set by agreement with VASP.", "The gap in r²SCAN is usually too narrow, but the 4f levels that are left out, above all Pr's and Tb's, can really lie inside a wide gap, and make the real one narrower still."], "structure": {"cell": {"a": 7.132, "b": 18.228, "c": 6.329}, "sites": [["Nd", "4c", 0.1939, 0.25, 0.1182], ["Nd", "8d", 0.0232, 0.5912, 0.3739], ["Si", "8d", 0.0321, 0.6, 0.8785], ["O", "8d", 0.0172, 0.5313, 0.7178], ["O", "8d", 0.0448, 0.6736, 0.724], ["O", "8d", 0.152, 0.1185, 0.9726], ["O", "8d", 0.2022, 0.5954, 0.0465], ["Cl", "4c", 0.4425, 0.25, 0.7583]], "relaxed_in": "r²SCAN", "starting_structure": "a measured one from the Crystallography Open Database"}, "values": {"bulk_modulus_GPa": 119, "shear_modulus_GPa": 51.8, "young_modulus_GPa": 136, "poisson_ratio": 0.31, "elastically_stable": true, "elastic_constants_GPa": {"C11": 241, "C12": 66.4, "C13": 89.4, "C22": 210, "C23": 49.0, "C33": 216, "C44": 48.3, "C55": 62.2, "C66": 22.4}, "density_g_per_cm3": 5.27, "hydrostatic_bulk_modulus_GPa": 118, "bulk_modulus_bounds_GPa": [118, 120], "shear_modulus_bounds_GPa": [46.3, 57.4], "universal_anisotropy_index": 1.2, "bulk_over_shear_modulus": 2.29, "young_moduli_along_x_y_z_GPa": [193, 188, 179], "linear_compressibilities_along_x_y_z_per_TPa": [2.11, 3.4, 2.99], "longitudinal_sound_speed_km_per_s": 5.97, "transverse_sound_speed_km_per_s": 3.14, "mean_sound_speed_km_per_s": 3.51, "debye_temperature_K": 426, "minimum_lattice_thermal_conductivity_W_per_m_K": 1.1}, "ground_state": {"method": "r²SCAN", "program": "our DFT code", "energy_above_hull_meV_per_atom": 0, "magnetic_order_without_4f_moments": "none"}, "run_times": {"this_property": ["Our DFT code, r²SCAN relaxation in a fixed cell for the elastic constants, 7 runs (56 atoms, 24 k-points): from 24 s (4 steps) to 2.0 min (5 steps) on 16 vCPUs (Intel Xeon), summing to 7.2 min."]}}